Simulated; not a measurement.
{"series": "Li through openings in monolayer 1T-HfSe₂", "what_changes": "the opening", "about": "These values are gathered from the members' own records, and the series may have further members that aren't given here. A pair of members is compared in the methods that have both. The methods disagree on it if two put it in opposite orders, each by more than any stated margin, and it's otherwise too close to tell if one is within that margin. Signs are counted likewise. A percentage is null where the mean size is within the margin. Agreement between methods doesn't show that they're right.", "quantities": [{"quantity": "the barrier for one neutral atom to pass through, from where it lands on the upper face (0 where it falls into the opening; a low one can hide a deep trap, as it leaves out the energy to get away), in eV", "methods_and_checks": ["Plane-wave PAW DFT in our DFT code, on a neutral, free-standing sheet. r²SCAN+rVV10 (in TaS₂ and NbS₂, rev-vdW-DF2) relaxed the minima and paths, which the learned potential PET-MAD-S 1.6 proposed, and the other functionals are single points at its structures. The barriers are unchecked, as we found no measured one for a metal's passage through a known opening. Against related measurements, mostly on supported sheets or bulk crystals, r²SCAN+rVV10 missed two of our marks. Taking a top under the free atom's energy plus 0.3 eV as passable, it gave 4 of 5 reported outcomes (3 of them inferred with DFT's help), but not the only one that was blocked, Au at bilayer silica. For K on graphene it gave a binding 46% (0.46 eV) stronger, and a height just over 7% lower, than those on graphite, against marks of 25% and 7%. It met our marks on 6 bond lengths in graphene's holes (1.2% off on average; 4 are EXAFS fits of N-doped carbon powders) and on adatoms' sites and magnetism (5 of 6 right, but not Co's site). The search can miss a lower path or minimum. A second one, with other random starts and twice the effort, moved 5 of 58 random cases' barriers by over 0.1 eV: one down by 0.4 eV (53%), and four up by 8 to 14%. Another learned potential led DFT to a barrier over 0.1 eV lower in 2 of 27 (by 4 to 5%), and to such a deeper minimum in 1 of 28 (by 7% of its binding). Cells about twice as large moved 10 barriers by 0.05 eV on average (1.5% of their mean, but 45% of the smallest), and their binding energies by up to 7%, though the cases that depend most on the k-mesh weren't among them. In 4 cases VASP, on the same structures, differed by up to 0.02 eV in the barrier (at most 8%) and up to 0.13 eV in the binding energy (29% of that one)."], "members": [{"member": "no defect", "note": "The finer k-mesh moved r²SCAN+rVV10's barrier from 2.96 to 3.41 eV, so it probably depends on the cell's size too. On that mesh the guest leaves a band partly filled, which at this coverage costs an energy that a lone atom wouldn't pay.", "r²SCAN+rVV10": 3.41, "HSE06+rVV10": 3.36, "rev-vdW-DF2": 2.97, "RPBE": 2.93}, {"member": "one Se vacancy in the upper face", "note": "A trap lies on the path, out of which the atom has to climb about 1.7 eV in r²SCAN+rVV10, more than the barrier from above. The finer k-mesh moved r²SCAN+rVV10's barrier from 1.24 to 1.49 eV, so it probably depends on the cell's size too. On that mesh the guest leaves a band partly filled, which at this coverage costs an energy that a lone atom wouldn't pay.", "r²SCAN+rVV10": 1.49, "HSE06+rVV10": 1.55, "rev-vdW-DF2": 1.11, "RPBE": 1.23}, {"member": "two Se vacancies, one in each face and as close as they can be", "r²SCAN+rVV10": 1.31, "HSE06+rVV10": 1.35, "rev-vdW-DF2": 0.96, "RPBE": 1.13}], "agreement": {"margin": 0.1, "all methods": {"on_each_member's_sign": {"agree": 3, "disagree": 0}, "on_each_pair's_order": {"agree": 2, "disagree": 0, "too_close_to_tell": 1}}, "HSE06+rVV10 against r²SCAN+rVV10": {"on_each_member's_sign": {"agree": 3, "disagree": 0}, "on_each_pair's_order": {"agree": 3, "disagree": 0}, "mean_difference": 0.0167, "mean_absolute_difference_as_percent_of_the_mean_size": 2.4, "mean_absolute_difference_in_changes_between_members_as_percent_of_their_mean_size": 5.2}, "rev-vdW-DF2 against r²SCAN+rVV10": {"on_each_member's_sign": {"agree": 3, "disagree": 0}, "on_each_pair's_order": {"agree": 3, "disagree": 0}, "mean_difference": -0.39, "mean_absolute_difference_as_percent_of_the_mean_size": 18.8, "mean_absolute_difference_in_changes_between_members_as_percent_of_their_mean_size": 4.3}, "RPBE against r²SCAN+rVV10": {"on_each_member's_sign": {"agree": 3, "disagree": 0}, "on_each_pair's_order": {"agree": 2, "disagree": 0, "too_close_to_tell": 1}, "mean_difference": -0.307, "mean_absolute_difference_as_percent_of_the_mean_size": 14.8, "mean_absolute_difference_in_changes_between_members_as_percent_of_their_mean_size": 14.3}}}, {"quantity": "the atom's binding energy in the deepest minimum that was found at the opening with the sheet's atoms in their places, from the free atom (positive where it binds), in eV", "methods_and_checks": ["Plane-wave PAW DFT in our DFT code, on a neutral, free-standing sheet. r²SCAN+rVV10 (in TaS₂ and NbS₂, rev-vdW-DF2) relaxed the minima and paths, which the learned potential PET-MAD-S 1.6 proposed, and the other functionals are single points at its structures. The barriers are unchecked, as we found no measured one for a metal's passage through a known opening. Against related measurements, mostly on supported sheets or bulk crystals, r²SCAN+rVV10 missed two of our marks. Taking a top under the free atom's energy plus 0.3 eV as passable, it gave 4 of 5 reported outcomes (3 of them inferred with DFT's help), but not the only one that was blocked, Au at bilayer silica. For K on graphene it gave a binding 46% (0.46 eV) stronger, and a height just over 7% lower, than those on graphite, against marks of 25% and 7%. It met our marks on 6 bond lengths in graphene's holes (1.2% off on average; 4 are EXAFS fits of N-doped carbon powders) and on adatoms' sites and magnetism (5 of 6 right, but not Co's site). The search can miss a lower path or minimum. A second one, with other random starts and twice the effort, moved 5 of 58 random cases' barriers by over 0.1 eV: one down by 0.4 eV (53%), and four up by 8 to 14%. Another learned potential led DFT to a barrier over 0.1 eV lower in 2 of 27 (by 4 to 5%), and to such a deeper minimum in 1 of 28 (by 7% of its binding). Cells about twice as large moved 10 barriers by 0.05 eV on average (1.5% of their mean, but 45% of the smallest), and their binding energies by up to 7%, though the cases that depend most on the k-mesh weren't among them. In 4 cases VASP, on the same structures, differed by up to 0.02 eV in the barrier (at most 8%) and up to 0.13 eV in the binding energy (29% of that one)."], "members": [{"member": "no defect", "note": "The finer k-mesh moved r²SCAN+rVV10's barrier from 2.96 to 3.41 eV, so it probably depends on the cell's size too. On that mesh the guest leaves a band partly filled, which at this coverage costs an energy that a lone atom wouldn't pay.", "r²SCAN+rVV10": 2.69, "HSE06+rVV10": 2.63, "rev-vdW-DF2": 2.67, "RPBE": 2.44}, {"member": "one Se vacancy in the upper face", "note": "In r²SCAN+rVV10 a minimum away from the opening lies 0.09 eV deeper. The finer k-mesh moved r²SCAN+rVV10's barrier from 1.24 to 1.49 eV, so it probably depends on the cell's size too. On that mesh the guest leaves a band partly filled, which at this coverage costs an energy that a lone atom wouldn't pay.", "r²SCAN+rVV10": 2.44, "HSE06+rVV10": 2.38, "rev-vdW-DF2": 2.43, "RPBE": 2.2}, {"member": "two Se vacancies, one in each face and as close as they can be", "r²SCAN+rVV10": 2.4, "HSE06+rVV10": 2.44, "rev-vdW-DF2": 2.32, "RPBE": 2.1}], "agreement": {"margin": 0.1, "all methods": {"on_each_member's_sign": {"agree": 3, "disagree": 0}, "on_each_pair's_order": {"agree": 2, "disagree": 0, "too_close_to_tell": 1}}, "HSE06+rVV10 against r²SCAN+rVV10": {"on_each_member's_sign": {"agree": 3, "disagree": 0}, "on_each_pair's_order": {"agree": 2, "disagree": 0, "too_close_to_tell": 1}, "mean_difference": -0.0267, "mean_absolute_difference_as_percent_of_the_mean_size": 2.1, "mean_absolute_difference_in_changes_between_members_as_percent_of_their_mean_size": 34.5}, "rev-vdW-DF2 against r²SCAN+rVV10": {"on_each_member's_sign": {"agree": 3, "disagree": 0}, "on_each_pair's_order": {"agree": 2, "disagree": 0, "too_close_to_tell": 1}, "mean_difference": -0.0367, "mean_absolute_difference_as_percent_of_the_mean_size": 1.5, "mean_absolute_difference_in_changes_between_members_as_percent_of_their_mean_size": 24.1}, "RPBE against r²SCAN+rVV10": {"on_each_member's_sign": {"agree": 3, "disagree": 0}, "on_each_pair's_order": {"agree": 2, "disagree": 0, "too_close_to_tell": 1}, "mean_difference": -0.263, "mean_absolute_difference_as_percent_of_the_mean_size": 10.5, "mean_absolute_difference_in_changes_between_members_as_percent_of_their_mean_size": 20.7}}}]}